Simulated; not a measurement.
{"material": "amorphous SiO₂/largely crystalline HfO₂ with an oxide layer of 50% Ag and 50% Sr, at 10.9×10¹⁴ cations/cm²", "family": "thinner and thicker dipole layers between amorphous silica and largely crystalline hafnia", "design": {"dopant": "Ag", "codopant": "Sr", "share": 50, "cations": 12}, "added_cations_1e14_per_cm2": {"Ag": 5.44, "Sr": 5.44}, "method": "Learned potentials made this structure. NEP89 quenched the two films, and PET-MAD relaxed them, and then, with every mass set to 25 u, melted the middle of the stack at 5000 K, held it at 3200 K for 4.5 ps, cooled it to 1400 K in 9 ps and then to 100 K, and relaxed it. r²SCAN at 500 eV (PAW, Γ point, dipole correction) then relaxed it for up to 12 steps, towards 0.12 eV/Å. Atoms tagged 0 stayed where the potentials put them, and those tagged 2 moved as one body. The undoped stacks' and crystalline oxides' values were calculated beforehand in the DFT code, with the same PAW files. A threshold shift is the vacuum step of a blank, which is the same stack with a layer of HfO₂, less this stack's. The blank's layer has as many cations as this one. What HSE06 adds to the blank is taken from a blank with eight. No cell was tested for whether bonds still join the silica to the hafnia.", "check_against_measurements": "At this dose the method failed its check. With La, Al and Y, mean shifts from the blank were 0.37 V off, where predicting no shift gives 0.29, though the three came out in the measured order. From the stack with no layer, which wasn't the check's zero, they were 0.20 V off. The measured values were interpolated or scaled from other doses, and the other elements and quantities are unchecked at this one. No measured shift was compared for Ag. Measured with Sr alone, in other stacks: the most negative of five caps of unknown dose (Kirsch et al., Applied Physics Letters, 2008), whose shifts were 0.25 to 0.6 V in size (Sivasubramani et al., VLSI Symposium 2007).", "limits": "There is no silicon channel, gate metal or fixed charge, and the layer was put at the interface by hand. The potentials have no explicit long-range electrostatics. PET-MAD's energies favour large dipoles more than r²SCAN's do, so it probably exaggerates differences between layers. The slab's free faces can set its gap. The melt's height is fixed by an assumed volume for each oxide, which the added thickness mostly repeats.", "note": "This is one small glass. Its step scatters from glass to glass by 0.6 to 1.2 V, depending on the layer, so only the mean of many is a prediction. A state's shares are as the DFT code divides it among the atoms, and another division would give other shares.", "zero_of_the_shifts": "The blank only adds HfO₂ to HfO₂, which should shift nothing, yet its vacuum step lies 0.41 ± 0.05 V from that of the stack with no layer, for an unknown cause. So the zero of these shifts is unsure by about that much, and those from the blank were mostly more negative than the measured ones.", "threshold_shift_of_all_cells_V": {"mean": -1.502, "standard_error": 0.084, "cells": 121, "mean_from_the_stack_with_no_layer": -1.075}, "r2SCAN": {"vacuum_step_hafnia_less_silica_eV": -0.026, "slab_gap_eV": 2.561, "highest_filled_state_shares": {"O": 0.39, "Si": 0.01, "Hf": 0.02, "Sr": 0.0, "Ag": 0.57}, "lowest_empty_state_shares": {"O": 0.46, "Si": 0.05, "Hf": 0.03, "Sr": 0.04, "Ag": 0.42}, "threshold_shift_V": -1.956, "largest_force_left_eV_per_angstrom": 0.075, "dopants": {"Ag": {"effective_coordination_number": 2.46, "oxygen_bond_angstrom": 2.2, "share_of_its_oxygens_on_Si": 0.62, "share_of_its_oxygens_on_Hf": 0.46}, "Sr": {"effective_coordination_number": 5.43, "oxygen_bond_angstrom": 2.518, "share_of_its_oxygens_on_Si": 0.72, "share_of_its_oxygens_on_Hf": 0.41}}, "Si_O_Si_bridges": 40, "oxygens_on_one_Si": 16, "O_O_bonds": 0}, "structure_from_the_learned_potentials": {"cell_angstrom": [10.5, 10.5, 30.0], "elements": "O O O O Si O Si O O O O O Si O O Si Si Si O Si Si O O O Si O Si O O Si O O O Si O O O O O Si Si O O Si O O O O O Si Si O O O O O O Si Si O Si O O O Si Si O O Si O O Si O O Hf Hf O O O O O O O O O Hf Hf O Hf O Hf Hf Hf Hf O O Hf O Hf O O O O O O O O Hf Hf O Hf Hf Hf O O O Hf O O O O O O Hf O Hf O O O O O O Hf Hf O O O Hf O O O O Hf Hf O O Sr O Sr O Ag O Sr Ag Ag Sr Sr Ag Ag O Sr Ag O O O", "tags": "101100001101111010111001000011101101111100010001011101000000111001010010112112121122211212111222212212111212222211222221211211111212212111122212111111111111111111111", "positions_angstrom": [[3.452, 8.048, 10.244], [8.443, 6.073, 7.81], [6.969, 7.778, 12.088], [2.284, 2.314, 10.315], [9.724, 2.888, 8.291], [2.887, 0.908, 7.996], [4.263, 3.494, 6.963], [10.034, 6.24, 5.8], [0.949, 9.099, 10.022], [9.696, 1.844, 16.309], [4.219, 4.968, 6.297], [8.358, 6.189, 10.429], [8.008, 2.754, 10.497], [5.867, 6.887, 9.816], [3.901, 5.482, 10.686], [7.697, 0.242, 5.821], [8.322, 1.515, 15.562], [8.454, 5.959, 6.177], [4.643, 0.983, 9.835], [4.652, 4.805, 12.081], [6.887, 6.56, 11.101], [3.634, 6.554, 8.158], [2.22, 6.694, 5.994], [8.349, 5.06, 14.041], [1.938, 1.7, 6.909], [7.77, 4.581, 5.586], [6.352, 8.117, 6.08], [4.83, 7.526, 5.936], [7.529, 3.967, 9.456], [5.877, 0.415, 10.712], [2.254, 8.985, 12.258], [3.028, 2.708, 6.207], [8.922, 8.818, 9.0], [8.554, 5.215, 9.17], [8.655, 2.882, 7.104], [9.179, 2.032, 9.573], [5.424, 10.407, 12.132], [4.429, 3.252, 12.233], [4.068, 5.586, 13.428], [8.958, 3.7, 13.41], [7.491, 9.409, 8.464], [9.236, 10.458, 5.377], [0.541, 7.594, 7.895], [1.941, 8.144, 10.912], [6.641, 9.567, 5.348], [3.904, 3.24, 8.556], [10.012, 4.357, 8.926], [6.678, 9.868, 9.764], [6.643, 8.289, 7.663], [4.271, 6.771, 9.696], [3.872, 4.774, 14.961], [0.158, 8.673, 13.828], [7.672, 0.173, 7.455], [1.318, 6.678, 11.005], [0.144, 10.117, 7.662], [0.609, 8.67, 5.494], [5.844, 3.1, 6.792], [0.024, 8.908, 8.743], [0.727, 7.261, 6.294], [7.322, 1.73, 5.269], [1.651, 9.224, 13.764], [0.07, 3.651, 13.477], [8.594, 3.46, 11.815], [1.306, 0.767, 5.737], [0.179, 10.134, 6.032], [3.395, 1.798, 9.298], [0.671, 2.4, 7.71], [2.889, 3.519, 14.717], [3.73, 6.478, 6.561], [7.495, 7.1, 5.534], [6.884, 1.718, 10.941], [7.357, 3.101, 6.175], [4.833, 3.682, 18.69], [3.132, 9.208, 17.416], [7.422, 7.185, 24.303], [0.97, 3.686, 20.54], [10.477, 7.131, 18.947], [8.57, 1.935, 24.731], [10.162, 3.953, 19.043], [8.896, 3.687, 22.918], [5.444, 4.291, 15.302], [10.365, 8.86, 21.124], [3.32, 5.432, 24.728], [0.922, 3.682, 22.725], [0.883, 8.935, 24.684], [1.129, 0.394, 20.621], [5.399, 2.028, 17.783], [8.571, 8.933, 24.731], [5.768, 3.696, 20.46], [6.171, 3.687, 22.718], [3.984, 8.95, 19.157], [3.216, 10.398, 15.832], [1.11, 7.085, 20.623], [7.422, 3.685, 24.305], [3.326, 8.939, 24.727], [6.13, 8.937, 24.672], [4.762, 8.937, 23.198], [7.279, 5.032, 20.13], [10.014, 8.936, 23.209], [3.325, 1.936, 24.727], [8.77, 9.043, 17.438], [3.642, 3.685, 22.91], [3.816, 1.583, 16.722], [7.907, 0.075, 15.024], [2.36, 8.83, 20.301], [3.646, 7.186, 22.918], [2.104, 2.054, 20.147], [4.761, 1.937, 23.198], [7.425, 0.184, 24.304], [0.881, 1.937, 24.686], [10.013, 1.936, 23.21], [2.175, 3.684, 24.308], [6.233, 0.379, 20.577], [7.982, 10.28, 20.025], [8.894, 7.188, 22.913], [6.125, 5.436, 24.675], [2.175, 7.185, 24.309], [6.172, 7.184, 22.716], [0.924, 7.188, 22.724], [4.914, 5.463, 21.103], [3.645, 0.188, 22.911], [2.113, 5.377, 20.151], [5.196, 0.115, 18.779], [2.18, 0.185, 24.31], [6.799, 2.131, 19.481], [6.193, 6.959, 20.534], [5.104, 7.366, 18.899], [10.244, 1.895, 21.096], [0.173, 10.484, 19.001], [0.878, 5.44, 24.676], [5.267, 8.981, 20.966], [8.568, 5.438, 24.728], [4.759, 5.435, 23.2], [7.1, 5.449, 15.564], [6.129, 1.938, 24.671], [4.967, 1.925, 21.164], [10.19, 5.54, 21.105], [8.96, 5.611, 19.097], [7.986, 7.415, 19.807], [8.898, 0.185, 22.918], [0.924, 0.184, 22.729], [6.173, 0.185, 22.718], [9.297, 8.957, 19.289], [10.009, 5.439, 23.204], [4.93, 10.167, 15.038], [1.895, 0.304, 14.202], [1.871, 4.626, 9.61], [6.468, 7.19, 15.218], [5.796, 1.665, 13.767], [8.102, 5.448, 17.301], [1.076, 2.869, 15.816], [3.364, 5.796, 16.081], [6.613, 9.136, 16.553], [0.671, 5.515, 12.638], [3.131, 5.352, 18.196], [2.122, 2.323, 12.783], [4.944, 8.276, 13.451], [1.684, 7.285, 16.643], [9.837, 8.917, 15.728], [8.164, 2.509, 14.216], [9.078, 1.808, 18.661], [8.778, 8.306, 12.972], [7.031, 1.954, 16.591], [2.669, 8.516, 14.794], [6.201, 5.268, 11.84]]}, "structure_after_r2SCAN": {"cell_angstrom": [10.5, 10.5, 30.0], "elements": "O O O O Si O Si O O O O O Si O O Si Si Si O Si Si O O O Si O Si O O Si O O O Si O O O O O Si Si O O Si O O O O O Si Si O O O O O O Si Si O Si O O O Si Si O O Si O O Si O O Hf Hf O O O O O O O O O Hf Hf O Hf O Hf Hf Hf Hf O O Hf O Hf O O O O O O O O Hf Hf O Hf Hf Hf O O O Hf O O O O O O Hf O Hf O O O O O O Hf Hf O O O Hf O O O O Hf Hf O O Sr O Sr O Ag O Sr Ag Ag Sr Sr Ag Ag O Sr Ag O O O", "tags": "101100001101111010111001000011101101111100010001011101000000111001010010112112121122211212111222212212111212222211222221211211111212212111122212111111111111111111111", "positions_angstrom": [[3.536, 8.118, 10.156], [8.443, 6.073, 7.81], [7.034, 7.814, 12.027], [2.265, 2.332, 10.289], [9.724, 2.888, 8.291], [2.887, 0.908, 7.996], [4.263, 3.494, 6.963], [10.034, 6.24, 5.8], [0.983, 9.137, 9.994], [9.897, 1.841, 16.102], [4.219, 4.968, 6.297], [8.423, 6.204, 10.404], [8.025, 2.768, 10.461], [5.925, 6.901, 9.77], [3.96, 5.522, 10.651], [7.697, 0.242, 5.821], [8.514, 1.52, 15.37], [8.454, 5.959, 6.177], [4.636, 0.996, 9.842], [4.745, 4.831, 12.008], [6.952, 6.589, 11.053], [3.634, 6.554, 8.158], [2.22, 6.694, 5.994], [8.53, 5.15, 13.892], [1.938, 1.7, 6.909], [7.77, 4.581, 5.586], [6.352, 8.117, 6.08], [4.83, 7.526, 5.936], [7.528, 3.973, 9.415], [5.889, 0.446, 10.707], [2.426, 9.091, 12.172], [3.028, 2.708, 6.207], [8.923, 8.818, 8.999], [8.565, 5.211, 9.161], [8.655, 2.882, 7.104], [9.179, 2.016, 9.548], [5.472, 10.446, 12.136], [4.5, 3.281, 12.134], [4.209, 5.637, 13.346], [9.103, 3.763, 13.288], [7.491, 9.409, 8.464], [9.236, 10.458, 5.377], [0.541, 7.594, 7.895], [2.046, 8.23, 10.861], [6.641, 9.567, 5.348], [3.904, 3.24, 8.556], [10.012, 4.357, 8.926], [6.678, 9.896, 9.75], [6.643, 8.289, 7.663], [4.326, 6.802, 9.664], [4.074, 4.844, 14.882], [0.318, 8.715, 13.632], [7.672, 0.173, 7.455], [1.437, 6.759, 10.992], [0.144, 10.117, 7.662], [0.609, 8.67, 5.494], [5.844, 3.1, 6.792], [0.024, 8.908, 8.743], [0.727, 7.261, 6.294], [7.322, 1.73, 5.269], [1.804, 9.293, 13.68], [0.212, 3.7, 13.339], [8.687, 3.511, 11.713], [1.306, 0.767, 5.737], [0.179, 10.134, 6.032], [3.391, 1.808, 9.297], [0.671, 2.4, 7.71], [3.079, 3.592, 14.655], [3.73, 6.478, 6.561], [7.495, 7.1, 5.534], [6.895, 1.753, 10.916], [7.357, 3.101, 6.175], [5.174, 3.806, 18.504], [3.427, 9.237, 17.316], [7.814, 7.315, 24.09], [1.347, 3.808, 20.332], [10.86, 7.26, 18.715], [8.962, 2.066, 24.518], [10.555, 4.076, 18.815], [9.288, 3.817, 22.705], [5.651, 4.349, 15.183], [10.725, 8.989, 20.902], [3.712, 5.562, 24.516], [1.314, 3.813, 22.512], [1.275, 9.065, 24.471], [1.496, 0.521, 20.406], [5.648, 2.109, 17.635], [8.963, 9.064, 24.518], [6.149, 3.826, 20.252], [6.562, 3.818, 22.505], [4.356, 9.033, 19.019], [3.389, 10.453, 15.775], [1.476, 7.223, 20.427], [7.814, 3.815, 24.092], [3.718, 9.069, 24.514], [6.521, 9.067, 24.459], [5.154, 9.068, 22.985], [7.668, 5.146, 19.935], [10.405, 9.066, 22.996], [3.717, 2.066, 24.514], [9.02, 9.178, 17.254], [4.033, 3.815, 22.697], [4.022, 1.633, 16.641], [8.101, 0.1, 14.783], [2.734, 8.955, 20.164], [4.038, 7.316, 22.705], [2.478, 2.176, 19.935], [5.153, 2.067, 22.984], [7.817, 0.314, 24.091], [1.273, 2.067, 24.473], [10.405, 2.066, 22.997], [2.567, 3.814, 24.095], [6.601, 0.499, 20.382], [8.35, 10.412, 19.814], [9.286, 7.319, 22.7], [6.517, 5.566, 24.462], [2.567, 7.315, 24.096], [6.564, 7.314, 22.503], [1.316, 7.318, 22.511], [5.301, 5.591, 20.885], [4.037, 0.318, 22.698], [2.493, 5.512, 20.024], [5.514, 0.205, 18.614], [2.572, 0.315, 24.096], [7.136, 2.24, 19.259], [6.594, 7.071, 20.339], [5.518, 7.494, 18.695], [10.62, 2.032, 20.874], [0.545, 10.612, 18.776], [1.269, 5.57, 24.463], [5.653, 9.09, 20.777], [8.959, 5.568, 24.514], [5.151, 5.565, 22.987], [7.321, 5.515, 15.454], [6.521, 2.068, 24.458], [5.343, 2.05, 20.951], [10.545, 5.667, 20.881], [9.341, 5.729, 18.907], [8.38, 7.529, 19.608], [9.29, 0.315, 22.705], [1.316, 0.314, 22.516], [6.565, 0.315, 22.505], [9.656, 9.089, 19.076], [10.401, 5.569, 22.99], [5.089, 10.207, 14.974], [2.045, 0.36, 14.148], [1.871, 4.669, 9.687], [6.689, 7.246, 15.118], [5.903, 1.73, 13.754], [8.414, 5.527, 17.129], [1.262, 2.937, 15.74], [3.604, 5.923, 15.956], [6.838, 9.217, 16.439], [0.805, 5.665, 12.698], [3.476, 5.534, 18.072], [2.23, 2.359, 12.753], [5.062, 8.302, 13.438], [1.839, 7.365, 16.6], [10.044, 8.924, 15.549], [8.308, 2.581, 14.088], [9.416, 1.939, 18.479], [8.86, 8.374, 12.895], [7.223, 1.926, 16.394], [2.794, 8.56, 14.719], [6.296, 5.27, 11.756]]}, "run_times": ["melt and quench of 2 cells with the learned potential PET-MAD, 64 runs (165 atoms): 2,866 to 7,043 s each on 4 vCPUs (AMD EPYC, Intel Xeon).", "r²SCAN relaxation, 124 runs (165 atoms): 115 to 1,288 s each on 16 vCPUs (AMD EPYC, Intel Xeon).", "HSE06 single point, 4 runs (165 atoms): 513 to 999 s each on 16 vCPUs (AMD EPYC, Intel Xeon)."]}